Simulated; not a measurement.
{"material": "amorphous SiO₂/largely crystalline HfO₂ with an oxide layer of Bi, at 3.6×10¹⁴ cations/cm²", "family": "thinner and thicker dipole layers between amorphous silica and largely crystalline hafnia", "design": {"dopant": "Bi", "codopant": null, "share": 50, "cations": 4}, "added_cations_1e14_per_cm2": {"Bi": 3.63}, "method": "Learned potentials made this structure. NEP89 quenched the two films, and PET-MAD relaxed them, and then, with every mass set to 25 u, melted the middle of the stack at 5000 K, held it at 3200 K for 4.5 ps, cooled it to 1400 K in 9 ps and then to 100 K, and relaxed it. r²SCAN at 500 eV (PAW, Γ point, dipole correction) then relaxed it for up to 12 steps, towards 0.12 eV/Å. Atoms tagged 0 stayed where the potentials put them, and those tagged 2 moved as one body. The undoped stacks' and crystalline oxides' values were calculated beforehand in the DFT code, with the same PAW files. A threshold shift is the vacuum step of a blank, which is the same stack with a layer of HfO₂, less this stack's. The blank's layer has as many cations as this one. What HSE06 adds to the blank is taken from a blank with eight. No cell was tested for whether bonds still join the silica to the hafnia.", "check_against_measurements": "At this dose the method failed its check. With La, Al and Y, mean shifts from the blank were 0.165 V off, where predicting no shift gives 0.166, though the three came out in the measured order. From the stack with no layer, which wasn't the check's zero, they were 0.05 V off. The measured values were interpolated or scaled from other doses, and the other elements and quantities are unchecked at this one. No measured shift was compared for Bi.", "limits": "There is no silicon channel, gate metal or fixed charge, and the layer was put at the interface by hand. The potentials have no explicit long-range electrostatics. PET-MAD's energies favour large dipoles more than r²SCAN's do, so it probably exaggerates differences between layers. The slab's free faces can set its gap. The melt's height is fixed by an assumed volume for each oxide, which the added thickness mostly repeats.", "note": "This is one small glass. Its step scatters from glass to glass by 0.6 to 1.2 V, depending on the layer, so only the mean of many is a prediction. A state's shares are as the DFT code divides it among the atoms, and another division would give other shares.", "zero_of_the_shifts": "The blank only adds HfO₂ to HfO₂, which should shift nothing, yet its vacuum step lies 0.21 ± 0.05 V from that of the stack with no layer, for an unknown cause. So the zero of these shifts is unsure by about that much, and those from the blank were mostly more negative than the measured ones.", "threshold_shift_of_all_cells_V": {"mean": -0.483, "standard_error": 0.069, "cells": 128, "mean_from_the_stack_with_no_layer": -0.269}, "r2SCAN": {"vacuum_step_hafnia_less_silica_eV": -1.086, "slab_gap_eV": 3.348, "highest_filled_state_shares": {"O": 0.95, "Si": 0.0, "Hf": 0.04, "Bi": 0.01}, "lowest_empty_state_shares": {"O": 0.42, "Si": 0.01, "Hf": 0.06, "Bi": 0.51}, "threshold_shift_V": -0.78, "largest_force_left_eV_per_angstrom": 0.144, "dopants": {"Bi": {"effective_coordination_number": 3.63, "oxygen_bond_angstrom": 2.171, "share_of_its_oxygens_on_Si": 0.31, "share_of_its_oxygens_on_Hf": 0.69}}, "Si_O_Si_bridges": 44, "oxygens_on_one_Si": 8, "O_O_bonds": 0}, "structure_from_the_learned_potentials": {"cell_angstrom": [10.5, 10.5, 28.0], "elements": "O Si O O Si Si O O O O O Si O Si O Si O O Si O O O O Si Si O Si O Si O Si O O O Si Si O O Si O O O Si O Si O Si Si Si O O O Si Si O O O Si O O O O O O O Si O O O O O O O O O Hf Hf O O O O O O O O Hf O O O O O O O Hf O O O O O O Hf Hf O O O O Hf O Hf Hf O O O Hf Hf O O O O Hf O O O Hf O Hf O O O Hf Hf Hf O Hf O Hf O Hf Hf Hf Hf O O Hf O O Bi Bi O O Bi O Bi O", "tags": "1000001100100110001011011011110010101011100100010011000011100010000010102122111222221221122212122111122111111221111212211121222222222211112211111111111111", "positions_angstrom": [[8.337, 9.461, 9.553], [5.124, 1.172, 6.166], [5.323, 3.706, 8.504], [8.865, 1.651, 5.869], [7.66, 2.62, 6.388], [10.136, 1.412, 6.839], [9.505, 3.432, 10.353], [3.982, 0.401, 10.305], [8.237, 4.099, 6.136], [4.528, 6.225, 8.51], [10.159, 9.278, 11.651], [8.641, 9.618, 7.996], [7.549, 8.554, 5.144], [1.464, 2.044, 13.04], [2.58, 2.967, 12.224], [0.167, 6.698, 8.53], [8.772, 8.165, 7.294], [3.753, 8.69, 8.971], [3.005, 10.052, 9.343], [9.89, 0.076, 7.718], [0.95, 4.761, 11.425], [5.105, 1.122, 12.611], [0.75, 8.021, 7.734], [9.701, 7.732, 11.475], [0.615, 10.417, 11.05], [2.434, 0.303, 8.03], [7.207, 8.739, 10.461], [8.059, 7.793, 11.458], [2.177, 3.798, 10.858], [3.36, 4.478, 10.0], [5.025, 7.752, 8.555], [9.002, 6.321, 5.326], [6.158, 1.778, 10.221], [10.246, 2.674, 7.868], [10.029, 3.961, 11.81], [6.013, 2.256, 8.701], [0.018, 2.744, 12.792], [3.163, 4.462, 7.107], [10.458, 2.446, 9.489], [2.902, 3.574, 16.237], [6.318, 9.833, 11.225], [3.552, 1.296, 5.786], [1.809, 5.321, 6.804], [1.404, 0.606, 12.282], [9.44, 5.14, 6.354], [1.423, 5.681, 8.358], [2.34, 0.419, 6.42], [4.452, 3.428, 15.674], [8.935, 7.883, 5.686], [7.305, 10.165, 7.272], [1.705, 9.625, 10.18], [8.86, 4.699, 12.59], [4.047, 4.688, 8.499], [1.264, 8.144, 6.185], [5.156, 1.198, 7.804], [0.493, 4.634, 6.084], [6.227, 7.811, 9.608], [5.366, 0.671, 11.121], [10.266, 0.97, 10.153], [9.471, 5.82, 7.832], [0.996, 1.225, 6.014], [10.416, 8.448, 5.281], [0.274, 5.552, 15.091], [2.024, 6.709, 5.938], [6.22, 2.295, 5.676], [6.49, 9.203, 6.223], [7.465, 2.416, 7.992], [5.609, 8.139, 7.079], [10.265, 7.095, 10.065], [2.268, 9.375, 5.898], [1.515, 2.773, 9.786], [5.518, 10.246, 5.489], [4.463, 5.092, 22.806], [5.661, 9.231, 14.54], [6.948, 10.341, 21.038], [8.423, 3.341, 22.425], [9.711, 7.015, 18.738], [8.092, 6.741, 17.574], [5.545, 6.817, 17.02], [1.698, 3.338, 21.039], [4.465, 8.59, 22.802], [6.945, 3.342, 21.042], [9.67, 3.35, 20.838], [4.466, 1.591, 22.803], [3.027, 5.147, 18.505], [5.833, 5.092, 21.332], [4.423, 10.343, 20.845], [4.881, 4.616, 14.673], [8.191, 9.311, 16.197], [1.698, 6.838, 21.041], [2.023, 1.586, 22.853], [9.718, 1.593, 22.791], [8.562, 1.573, 18.268], [0.584, 5.088, 21.324], [2.855, 6.416, 15.967], [7.277, 8.592, 22.854], [2.022, 5.086, 22.854], [7.495, 7.082, 14.422], [2.96, 10.393, 16.699], [5.398, 1.631, 19.238], [1.799, 1.665, 16.641], [0.587, 8.587, 21.322], [4.419, 6.843, 20.847], [5.562, 5.137, 19.187], [1.251, 8.588, 15.112], [7.909, 4.58, 15.69], [8.85, 5.624, 14.343], [3.06, 1.818, 18.276], [6.949, 8.58, 17.563], [0.588, 1.587, 21.321], [7.278, 1.59, 22.852], [0.527, 3.279, 17.13], [5.367, 3.67, 17.045], [9.621, 0.014, 18.694], [4.333, 3.298, 18.784], [2.023, 8.589, 22.853], [5.681, 10.114, 17.286], [6.947, 6.841, 21.043], [1.7, 10.338, 21.036], [1.543, 5.126, 17.094], [0.616, 6.963, 17.292], [5.59, 8.421, 19.232], [9.716, 5.093, 22.798], [9.706, 3.15, 18.716], [9.718, 8.589, 22.794], [8.424, 6.839, 22.426], [4.418, 3.346, 20.848], [9.67, 6.842, 20.837], [7.276, 5.091, 22.856], [3.168, 3.337, 22.432], [8.424, 10.339, 22.423], [5.835, 1.59, 21.331], [9.674, 10.342, 20.837], [3.17, 10.337, 22.429], [0.429, 0.084, 17.089], [6.984, 5.035, 17.38], [0.418, 1.551, 19.305], [4.263, 6.83, 18.761], [3.17, 6.837, 22.432], [5.836, 8.591, 21.331], [4.268, 10.445, 18.492], [8.126, 4.312, 18.689], [0.244, 5.143, 19.053], [1.543, 8.859, 17.074], [8.395, 8.863, 18.894], [4.72, 1.911, 15.261], [4.802, 6.696, 14.991], [7.736, 9.171, 14.211], [10.071, 7.042, 12.894], [3.136, 8.466, 18.367], [4.138, 0.192, 14.258], [1.768, 1.742, 14.589], [1.53, 6.88, 14.036], [0.426, 8.688, 19.106]]}, "structure_after_r2SCAN": {"cell_angstrom": [10.5, 10.5, 28.0], "elements": "O Si O O Si Si O O O O O Si O Si O Si O O Si O O O O Si Si O Si O Si O Si O O O Si Si O O Si O O O Si O Si O Si Si Si O O O Si Si O O O Si O O O O O O O Si O O O O O O O O O Hf Hf O O O O O O O O Hf O O O O O O O Hf O O O O O O Hf Hf O O O O Hf O Hf Hf O O O Hf Hf O O O O Hf O O O Hf O Hf O O O Hf Hf Hf O Hf O Hf O Hf Hf Hf Hf O O Hf O O Bi Bi O O Bi O Bi O", "tags": "1000001100100110001011011011110010101011100100010011000011100010000010102122111222221221122212122111122111111221111212211121222222222211112211111111111111", "positions_angstrom": [[8.318, 9.501, 9.546], [5.124, 1.172, 6.166], [5.323, 3.706, 8.504], [8.865, 1.651, 5.869], [7.66, 2.62, 6.388], [10.136, 1.412, 6.839], [9.563, 3.537, 10.358], [4.028, 0.426, 10.273], [8.237, 4.099, 6.136], [4.528, 6.225, 8.51], [10.126, 9.419, 11.563], [8.641, 9.618, 7.996], [7.549, 8.554, 5.144], [1.551, 2.192, 13.071], [2.651, 3.032, 12.162], [0.167, 6.698, 8.53], [8.772, 8.165, 7.294], [3.753, 8.69, 8.971], [3.031, 10.072, 9.347], [9.89, 0.076, 7.718], [1.026, 4.871, 11.382], [5.115, 1.166, 12.608], [0.75, 8.021, 7.734], [9.727, 7.858, 11.398], [0.66, 10.547, 11.081], [2.434, 0.303, 8.03], [7.199, 8.765, 10.448], [8.084, 7.831, 11.426], [2.218, 3.87, 10.834], [3.41, 4.538, 10.003], [5.025, 7.752, 8.555], [9.002, 6.321, 5.326], [6.188, 1.775, 10.213], [10.246, 2.674, 7.868], [10.114, 4.088, 11.8], [6.013, 2.256, 8.701], [0.1, 2.9, 12.807], [3.163, 4.462, 7.107], [10.491, 2.534, 9.486], [3.34, 4.003, 16.199], [6.32, 9.843, 11.245], [3.552, 1.296, 5.786], [1.809, 5.321, 6.804], [1.38, 0.723, 12.36], [9.44, 5.14, 6.354], [1.423, 5.681, 8.358], [2.34, 0.419, 6.42], [4.818, 3.939, 15.42], [8.935, 7.883, 5.686], [7.305, 10.165, 7.272], [1.757, 9.709, 10.254], [8.987, 4.896, 12.576], [4.047, 4.688, 8.499], [1.264, 8.144, 6.185], [5.156, 1.198, 7.804], [0.493, 4.634, 6.084], [6.221, 7.824, 9.613], [5.378, 0.7, 11.138], [10.317, 1.068, 10.151], [9.471, 5.82, 7.832], [0.996, 1.225, 6.014], [10.416, 8.448, 5.281], [0.644, 5.989, 14.863], [2.024, 6.709, 5.938], [6.22, 2.295, 5.676], [6.49, 9.203, 6.223], [7.465, 2.416, 7.992], [5.609, 8.139, 7.079], [10.268, 7.154, 10.032], [2.268, 9.375, 5.898], [1.552, 2.873, 9.736], [5.518, 10.246, 5.489], [4.74, 5.783, 22.372], [6.053, 9.466, 14.506], [7.224, 11.032, 20.605], [8.699, 4.032, 21.992], [9.827, 7.555, 18.325], [8.303, 7.527, 16.991], [5.775, 7.409, 16.622], [1.974, 4.029, 20.606], [4.742, 9.281, 22.369], [7.222, 4.033, 20.609], [9.947, 4.041, 20.404], [4.742, 2.282, 22.37], [3.354, 5.807, 18.163], [6.11, 5.783, 20.899], [4.7, 11.034, 20.412], [5.138, 5.068, 14.322], [8.44, 10.112, 15.804], [1.975, 7.529, 20.608], [2.3, 2.277, 22.42], [9.994, 2.284, 22.358], [8.697, 2.367, 18.019], [0.861, 5.779, 20.891], [3.151, 6.875, 15.554], [7.554, 9.283, 22.42], [2.299, 5.777, 22.421], [7.747, 7.363, 14.3], [3.064, 11.042, 16.686], [5.692, 2.284, 18.793], [1.876, 2.255, 16.709], [0.864, 9.278, 20.889], [4.696, 7.534, 20.414], [5.894, 5.803, 18.8], [1.603, 9.139, 14.87], [8.432, 4.948, 15.762], [9.177, 5.94, 14.237], [3.255, 2.415, 18.25], [7.094, 9.282, 17.02], [0.865, 2.278, 20.888], [7.555, 2.281, 22.419], [0.731, 3.998, 16.77], [5.773, 4.332, 16.723], [9.697, 0.691, 18.306], [4.544, 3.962, 18.336], [2.3, 9.28, 22.42], [5.704, 10.776, 16.734], [7.224, 7.532, 20.61], [1.977, 11.03, 20.603], [1.799, 5.761, 16.788], [0.777, 7.557, 16.928], [5.8, 9.197, 18.766], [9.993, 5.784, 22.365], [9.867, 3.925, 18.309], [9.995, 9.281, 22.36], [8.7, 7.53, 21.993], [4.695, 4.037, 20.414], [9.947, 7.533, 20.404], [7.553, 5.782, 22.422], [3.445, 4.028, 21.998], [8.701, 11.03, 21.99], [6.112, 2.281, 20.898], [9.95, 11.033, 20.404], [3.447, 11.028, 21.996], [0.508, 0.669, 16.754], [7.271, 5.787, 17.138], [0.661, 2.284, 18.777], [4.518, 7.479, 18.354], [3.446, 7.528, 21.998], [6.113, 9.282, 20.898], [4.518, 11.12, 18.236], [8.636, 5.55, 18.519], [0.651, 5.794, 18.696], [1.67, 9.467, 16.852], [8.491, 9.568, 18.435], [5.198, 2.465, 14.995], [5.169, 7.163, 14.525], [8.041, 9.498, 13.888], [10.212, 7.262, 12.809], [3.275, 8.961, 18.03], [4.503, 0.565, 14.585], [1.966, 2.098, 14.609], [1.83, 7.411, 13.808], [0.552, 9.336, 18.713]]}, "run_times": ["melt and quench of 2 cells with the learned potential PET-MAD, 64 runs (154 atoms): 1,754 to 5,091 s each on 4 vCPUs (AMD EPYC, Intel Xeon).", "r²SCAN relaxation, 128 runs (154 atoms): 95 to 1,143 s each on 16 vCPUs (AMD EPYC, Intel Xeon).", "HSE06 single point, 4 runs (154 atoms): 344 to 1,081 s each on 16 vCPUs (AMD EPYC, Intel Xeon)."]}